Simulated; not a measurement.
{"formula": "BaAl4Se7", "space_group": "Pc", "property": "the band gap in LAK, TASK, mTASK or HLE17, semilocal stand-ins for a hybrid", "method": {"name": "a meta-GGA made for gaps, starting from the crystal as relaxed in r²SCAN+rVV10", "program": "VASP 6.6.1", "settings": {"functional": "HLE17"}, "run_in": "HLE17", "in_general": "Each meta-GGA is self-consistent on the ground state's structure and magnetic order, without spin–orbit coupling. Against measured gaps, our mean signed errors for s–p semiconductors and for insulators over 4.5 eV were: TASK +0.1 and −0.5 eV, mTASK +0.4 and +0.5, LAK −0.2 and −2.4, HLE17 −0.3 and −1.7, and r²SCAN −0.6 and −2.5. All were low for oxides with empty d shells, and TASK averaged −0.7 in oxides and fluorides. VASP gives the levels, and our own scripts find the band edges. Any check in GPAW calls Libxc through a wrapper of our own for LAK and HLE17, and makes some of its PAW files afresh.", "caveats": ["HLE17's authors scaled its exchange and correlation empirically, partly to match semiconductors' measured band gaps, and this crystal may have been among those used."]}, "values": {"band_gap_in_HLE17_in_eV": 3.17, "excess_of_the_least_direct_gap_over_the_band_gap_in_HLE17_in_eV": 0.05}, "structure": {"cell": {"a": 7.652, "b": 6.523, "c": 14.704, "beta": 121.17}, "sites": [["Ba", "2a", 0, 0.1444, 0], ["Al", "2a", 0.0739, 0.3452, 0.3184], ["Al", "2a", 0.3296, 0.1345, 0.8209], ["Al", "2a", 0.559, 0.338, 0.3051], ["Al", "2a", 0.5652, 0.4882, 0.0445], ["Se", "2a", 0.0025, -0.0003, 0.2673], ["Se", "2a", 0.2393, 0.394, 0.5025], ["Se", "2a", 0.2402, 0.4791, 0.739], ["Se", "2a", 0.4703, 0.0125, 0.2253], ["Se", "2a", 0.5596, 0.1358, 0.0061], ["Se", "2a", 0.7481, 0.4745, 0.7401], ["Se", "2a", 0.7788, 0.3522, 0.4913]], "relaxed_in": "r²SCAN+rVV10", "starting_structure": "a measured one from the Crystallography Open Database"}, "notes_on_the_results": {"notes": ["Band gap in HLE17, by VASP, on the structure that r²SCAN+rVV10 gave: 3.17 eV, indirect, from the zone-boundary point k = (0, 0.5, 0) to Γ. The least direct gap is 3.22 eV, at the zone-boundary point k = (0, 0.5, 0). Here k is in the reciprocal axes of the conventional cell.", "Band gap in r²SCAN+rVV10 itself, by our DFT code in the ground state: 2.89 eV, direct, at the zone-boundary point k = (0, 0.5, 0)."]}, "run_times": {"this_calculation": ["VASP, HLE17 ground state and band-edge search (24 atoms, 18 k-points): 13 min on 16 vCPUs (AMD EPYC)."]}}